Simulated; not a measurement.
{"formula": "RbEu3F10", "space_group": "Fm-3m", "property": "relaxed structure and formation energy", "method": {"name": "r²SCAN", "program": "dft", "known_error": "On oxides and halides in our tests, it missed measured formation enthalpies by 0.07 eV per atom and volumes by 1% on average. Its competing phases and elements may have used any of our builds. Put on one zero, their energies agreed within 0.13 meV per atom in nine of ten, but about one magnetic run in fifty ended in another state."}, "notes": ["A learned potential took the relaxation's first steps, and DFT finished it. No distortion of lower symmetry was looked for, except any that an order of spins or orbitals brings, so the crystal may be unstable against one.", "The hull is built from a list of measured and predicted phases of these elements, in the same method. Most of those were relaxed by a learned potential and then loosely by DFT, which in a few left the potential's cell as it was.", "A label such as F1 counts that element's sites, in the structure's order.", "The formation energy is relative to bcc Rb, distorted bcc Eu (antiferromagnetic in r²SCAN) and F₂ molecules.", "Our list of phases has no other structure of this formula, so none was compared.", "r²SCAN puts Eu's filled 4f levels too high, which narrows the gap of a compound of divalent Eu or closes it, and its volume can be 5% too small. It also binds trivalent Eu too weakly, by about 0.6 eV for each Eu atom beyond its usual error, in our test against measurement.", "Beside the open 4f shell of trivalent Ce, Eu or Yb, the gap in r²SCAN usually opens at the 4f levels, and was 4 to 8 times too narrow in our tests on five oxides.", "r²SCAN can choose the wrong magnetic order, or give one to a crystal that really has none."], "caution": "Some of these results are doubtful; see the notes after them.", "values": {"formation_energy_eV_per_atom": -3.87, "energy_above_hull_meV_per_atom": 0, "cohesive_energy_eV_per_atom": 5.02, "band_gap_eV": 0.91, "gap_is_direct": true, "least_direct_gap_eV": 0.91, "density_g_per_cm3": 5.84, "volume_Å3_per_atom": 14.86, "magnetic_order": "ferromagnetic", "kind_of_order_is_decided_in_this_method": false, "net_moment_μB_per_formula_unit": 18.0, "dimensions_of_bonding": 3, "is_polar": false, "nearest_neighbours_Å": {"Eu–F": 2.26, "Rb–F": 2.84}, "neighbours": {"Rb": "16 F (4 at 2.84 and 12 at 3.29 Å)", "Eu": "8 F (4 at 2.26 and 4 at 2.41 Å) [EuF₈ square antiprism]", "F1": "3 Eu at 2.41 Å and 1 Rb at 2.84 Å", "F2": "2 Eu at 2.26 Å (150° apart) and 2 Rb at 3.29 Å"}, "lowest_mixture_of_other_formulas": [{"formula": "EuF3", "space_group": "P6_3cm", "share_of_atoms": 0.571, "formation_energy_eV_per_atom": -3.995, "structure_is_by_analogy": true}, {"formula": "RbEuF4", "space_group": "Pnma", "share_of_atoms": 0.429, "formation_energy_eV_per_atom": -3.673, "structure_is_by_analogy": true}], "energy_above_that_mixture_meV_per_atom": -13}, "measured": ["Measured at an unlisted temperature: a = 11.844 Å (Arbus et al., Journal of Solid State Chemistry, 1980; COD 1008055). The relaxed volume is 0.1% larger. In the measured cell, the relaxed fractional coordinates put every atom within 0.02 Å of its measured place.", "Measured: volume 14.83 Å³/atom (diffraction)."], "structure": {"cell": {"a": 11.85}, "sites": [["Rb", "8c", 0.25, 0.25, 0.25], ["Eu", "24e", 0.2601, 0, 0], ["F", "32f", 0.3886, 0.3886, 0.3886], ["F", "48h", 0, 0.1652, 0.1652]], "relaxed_in": "r²SCAN", "before_relaxation": {"source": "a measured one from the Crystallography Open Database", "space_group": "Fm-3m", "cell": {"a": 11.844}, "sites": [["Rb", "8c", 0.25, 0.25, 0.25], ["Eu", "24e", 0.2602, 0, 0], ["F", "32f", 0.3893, 0.3893, 0.3893], ["F", "48h", 0, 0.1654, 0.1654]]}}, "notes_on_the_results": {"notes": ["The lowest orders that were compared lie within 1 meV per magnetic atom of each other, so in this method the crystal would order only below about 10 K, if at all, unless other pairs of spins couple more strongly.", "Through its 8 F, Eu shares edges with 4 Eu, and corners with 4 Eu. That count leaves out Rb.", "The EuF₃ in the mixture lies 3 meV per atom below a measured form, which is in space group Pnma (COD 1532444).", "The relaxed crystal is itself among the listed phases, one from the Materials Project, and the Materials Project or the COD lists a sample in its space group.", "Its Eu has a moment of about 6 μB, which marks it as trivalent, or nearly so. The real trivalent ion has no moment in its ground state, since its orbital moment, which is left out here, cancels its spin. r²SCAN also puts its one empty majority-spin 4f level at or just above the Fermi level, which closes any real gap or makes it far too narrow.", "The magnetic order is undecided, since the lowest states are too close to rank with confidence.", "The band gap is direct, at Γ. Both edges of the gap belong to the majority spin. The valence bands are as high at X, to within 0.01 eV."]}, "run_times": {"relaxation_and_ground_state": ["The learned potential PET-OMat, first guess at the structure, which DFT may not use (28 atoms): 9 s on 4 vCPUs (Intel Xeon).", "r²SCAN single point, 2 runs (28 atoms, spin-polarised): 20 s (3×3×3 k-mesh) and 24 s (4×4×4 k-mesh, light settings) on 4 vCPUs (AMD EPYC).", "r²SCAN single point, 18 runs (spin-polarised): from 13 s (28 atoms, 128 k-points) to 80 s (56 atoms, 64 k-points) on 16 vCPUs (AMD EPYC), summing to 8.6 min.", "r²SCAN relaxation (28 atoms, 4×4×4 k-mesh, spin-polarised, 6 steps): 22 s on 16 vCPUs (AMD EPYC).", "r²SCAN single point with band energies, 2 runs (28 atoms, 128 k-points, spin-polarised): 27 s (bands at 32 k-points) and 29 s (bands at 19 k-points) on 16 vCPUs (AMD EPYC).", "Together these used 2.7 vCPU-hours."]}}